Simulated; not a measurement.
{"series": "on several surfaces: Ti(C₅Me₅)(OMe)₃ binds at X–H and loses OMe as MeOH", "what_changes": "the surface", "about": "These values are gathered from the members' own records, and the series may have further members that aren't given here. A pair of members is compared in the methods that have both. The methods disagree on it if two put it in opposite orders, each by more than any stated margin, and it's otherwise too close to tell if one is within that margin. Signs are counted likewise. A percentage is null where the mean size is within the margin. Agreement between methods doesn't show that they're right.", "quantities": [{"quantity": "the barrier from the lowest earlier minimum on the surface to the saddle, in eV", "methods_and_checks": [{"for": ["Si(100)-(2×1), with one H on each dimer atom"], "about": "Plane-wave PAW DFT on slabs in VASP 6.6.1, with no zero-point terms. A learned potential proposed the structures, r²SCAN+rVV10 converged them, and any other method is a single point on those. This sort of step hasn't been checked against measurements. Where 17 of our saddles' energies from the gas were set against experiments, mostly for small molecules on silicon and metals, r²SCAN+rVV10 was off by 0.38 eV on average (70% of their mean size), and too low in 16. On the same structures the error was 0.30 eV (55%) in rev-vdW-DF2, 0.28 eV (51%) in RPBE. These checks, and any counts of repeated searches, are from calculations in our DFT code, another code. On our DFT code's structures for 81 cases, VASP's barriers and energies differed from that code's by a mean 0.016 eV in r²SCAN+rVV10 (1.4% of their mean size), by 0.009 eV or less in HSE06-D3(BJ) and RPBE (under 1%), and by 0.031 eV in rev-vdW-DF2 (3%). In the 38 quickest of 64 cases that were repeated whole, r²SCAN+rVV10's values differed by a median 0.013 eV (1%). But three of those searches ended with another path or site, and had values up to fourfold, or 1.5 eV, apart. RPBE has no dispersion term, so can put a state that dispersion binds, as it does a large adsorbed molecule, far too high. The methods' agreement is therefore also counted without it. A value “on a cluster” is a hybrid's on the slab, corrected to the named method on a cluster that is cut from it, and so isn't independent of that hybrid's."}, {"for": ["hydroxylated α-Al₂O₃(0001), with 15.3 bridging OH per nm²"], "about": "Plane-wave PAW DFT on slabs in VASP 6.6.1, with no zero-point terms. A learned potential proposed the structures, r²SCAN+rVV10 converged them, and any other method is a single point on those. This sort of step missed our check against measurements. Against 4 measured apparent activation energies, of silanes with silica's OH and of water with Al–CH₃, with zero-point terms added, r²SCAN+rVV10 was off by 0.27 eV on average (31% of their mean size), and too low in 2. On the same structures the error was 0.26 eV (30%) in HSE06-D3(BJ), 0.28 eV (33%) in rev-vdW-DF2, 0.48 eV (56%) in RPBE. Of 5 differences over 0.3 eV between those cases, r²SCAN+rVV10 had the right sign in 3, and was off by 0.45 eV (55%) on average. One reference was measured in supercritical CO₂, and one is our slope through two measured rates. No barrier of a metal precursor, or on a nitride, was checked. As a rough test of energies, one molecule's ligand exchanges in r²SCAN+rVV10 released this share of a whole cycle's measured heat, which includes the film's condensation: 72% for Al₂O₃. These checks, and any counts of repeated searches, are from calculations in our DFT code, another code. On our DFT code's structures for 81 cases, VASP's barriers and energies differed from that code's by a mean 0.016 eV in r²SCAN+rVV10 (1.4% of their mean size), by 0.009 eV or less in HSE06-D3(BJ) and RPBE (under 1%), and by 0.031 eV in rev-vdW-DF2 (3%). In the 38 quickest of 64 cases that were repeated whole, r²SCAN+rVV10's values differed by a median 0.013 eV (1%). But three of those searches ended with another path or site, and had values up to fourfold, or 1.5 eV, apart. RPBE has no dispersion term, so can put a state that dispersion binds, as it does a large adsorbed molecule, far too high. The methods' agreement is therefore also counted without it."}, {"for": ["α-cristobalite SiO₂(101) with 4.9 single silanols per nm²", "β-Si₃N₄(0001) with 6.0 NH₂ and 6.0 NH per nm²"], "about": "Plane-wave PAW DFT on slabs in VASP 6.6.1, with no zero-point terms. A learned potential proposed the structures, r²SCAN+rVV10 converged them, and any other method is a single point on those. This sort of step missed our check against measurements. Against 4 measured apparent activation energies, of silanes with silica's OH and of water with Al–CH₃, with zero-point terms added, r²SCAN+rVV10 was off by 0.27 eV on average (31% of their mean size), and too low in 2. On the same structures the error was 0.26 eV (30%) in HSE06-D3(BJ), 0.28 eV (33%) in rev-vdW-DF2, 0.48 eV (56%) in RPBE. Of 5 differences over 0.3 eV between those cases, r²SCAN+rVV10 had the right sign in 3, and was off by 0.45 eV (55%) on average. One reference was measured in supercritical CO₂, and one is our slope through two measured rates. No barrier of a metal precursor, or on a nitride, was checked. As a rough test of energies, one molecule's ligand exchanges in r²SCAN+rVV10 released this share of a whole cycle's measured heat, which includes the film's condensation: 72% for Al₂O₃. These checks, and any counts of repeated searches, are from calculations in our DFT code, another code. On our DFT code's structures for 81 cases, VASP's barriers and energies differed from that code's by a mean 0.016 eV in r²SCAN+rVV10 (1.4% of their mean size), by 0.009 eV or less in HSE06-D3(BJ) and RPBE (under 1%), and by 0.031 eV in rev-vdW-DF2 (3%). In the 38 quickest of 64 cases that were repeated whole, r²SCAN+rVV10's values differed by a median 0.013 eV (1%). But three of those searches ended with another path or site, and had values up to fourfold, or 1.5 eV, apart. RPBE has no dispersion term, so can put a state that dispersion binds, as it does a large adsorbed molecule, far too high. The methods' agreement is therefore also counted without it. A value “on a cluster” is a hybrid's on the slab, corrected to the named method on a cluster that is cut from it, and so isn't independent of that hybrid's."}], "members": [{"member": "Si(100)-(2×1), with one H on each dimer atom", "note": "Its own record lists a doubt. Its saddle is very loose, or another motion's.", "r²SCAN+rVV10": 1.22, "HSE06-D3(BJ)": 1.07, "rev-vdW-DF2": 1.15, "RPBE": 1.32, "ωB97M-V on a cluster": 1.3}, {"member": "hydroxylated α-Al₂O₃(0001), with 15.3 bridging OH per nm²", "note": "Its own record lists a doubt.", "r²SCAN+rVV10": 1.34, "HSE06-D3(BJ)": 1.3, "rev-vdW-DF2": 1.23, "RPBE": 1.72}, {"member": "α-cristobalite SiO₂(101) with 4.9 single silanols per nm²", "r²SCAN+rVV10": 0.3, "HSE06-D3(BJ)": 0.39, "rev-vdW-DF2": 0.34, "RPBE": 0.84, "ωB97M-V on a cluster": 0.4}, {"member": "β-Si₃N₄(0001) with 6.0 NH₂ and 6.0 NH per nm²", "r²SCAN+rVV10": 1.31, "HSE06-D3(BJ)": 1.42, "rev-vdW-DF2": 1.4, "RPBE": 2.45, "ωB97M-V on a cluster": 1.43}], "agreement": {"margin": 0.03, "all methods but RPBE and ωB97M-V on a cluster": {"on_each_member's_sign": {"agree": 4, "disagree": 0}, "on_each_pair's_order": {"agree": 5, "disagree": 0, "too_close_to_tell": 1}}, "all methods": {"on_each_member's_sign": {"agree": 4, "disagree": 0}, "on_each_pair's_order": {"agree": 5, "disagree": 0, "too_close_to_tell": 1}}, "HSE06-D3(BJ) against r²SCAN+rVV10": {"on_each_member's_sign": {"agree": 4, "disagree": 0}, "on_each_pair's_order": {"agree": 5, "disagree": 0, "too_close_to_tell": 1}, "mean_difference": 0.0025, "mean_absolute_difference_as_percent_of_the_mean_size": 9.4, "mean_absolute_difference_in_changes_between_members_as_percent_of_their_mean_size": 28.3}, "rev-vdW-DF2 against r²SCAN+rVV10": {"on_each_member's_sign": {"agree": 4, "disagree": 0}, "on_each_pair's_order": {"agree": 5, "disagree": 0, "too_close_to_tell": 1}, "mean_difference": -0.0125, "mean_absolute_difference_as_percent_of_the_mean_size": 7.4, "mean_absolute_difference_in_changes_between_members_as_percent_of_their_mean_size": 22.1}, "RPBE against r²SCAN+rVV10": {"on_each_member's_sign": {"agree": 4, "disagree": 0}, "on_each_pair's_order": {"agree": 5, "disagree": 0, "too_close_to_tell": 1}, "mean_difference": 0.54, "mean_absolute_difference_as_percent_of_the_mean_size": 51.8, "mean_absolute_difference_in_changes_between_members_as_percent_of_their_mean_size": 102.2}, "ωB97M-V on a cluster against r²SCAN+rVV10": {"on_each_member's_sign": {"agree": 3, "disagree": 0}, "on_each_pair's_order": {"agree": 3, "disagree": 0}, "mean_difference": 0.1, "mean_absolute_difference_as_percent_of_the_mean_size": 10.6, "mean_absolute_difference_in_changes_between_members_as_percent_of_their_mean_size": 4.0}}}, {"quantity": "the largest rise on the whole way from the reactants to the products, any desorption included, in eV", "methods_and_checks": [{"for": ["Si(100)-(2×1), with one H on each dimer atom"], "about": "Plane-wave PAW DFT on slabs in VASP 6.6.1, with no zero-point terms. A learned potential proposed the structures, r²SCAN+rVV10 converged them, and any other method is a single point on those. This sort of step hasn't been checked against measurements. Where 17 of our saddles' energies from the gas were set against experiments, mostly for small molecules on silicon and metals, r²SCAN+rVV10 was off by 0.38 eV on average (70% of their mean size), and too low in 16. On the same structures the error was 0.30 eV (55%) in rev-vdW-DF2, 0.28 eV (51%) in RPBE. These checks, and any counts of repeated searches, are from calculations in our DFT code, another code. On our DFT code's structures for 81 cases, VASP's barriers and energies differed from that code's by a mean 0.016 eV in r²SCAN+rVV10 (1.4% of their mean size), by 0.009 eV or less in HSE06-D3(BJ) and RPBE (under 1%), and by 0.031 eV in rev-vdW-DF2 (3%). In the 38 quickest of 64 cases that were repeated whole, r²SCAN+rVV10's values differed by a median 0.013 eV (1%). But three of those searches ended with another path or site, and had values up to fourfold, or 1.5 eV, apart. RPBE has no dispersion term, so can put a state that dispersion binds, as it does a large adsorbed molecule, far too high. The methods' agreement is therefore also counted without it. A value “on a cluster” is a hybrid's on the slab, corrected to the named method on a cluster that is cut from it, and so isn't independent of that hybrid's."}, {"for": ["hydroxylated α-Al₂O₃(0001), with 15.3 bridging OH per nm²"], "about": "Plane-wave PAW DFT on slabs in VASP 6.6.1, with no zero-point terms. A learned potential proposed the structures, r²SCAN+rVV10 converged them, and any other method is a single point on those. This sort of step missed our check against measurements. Against 4 measured apparent activation energies, of silanes with silica's OH and of water with Al–CH₃, with zero-point terms added, r²SCAN+rVV10 was off by 0.27 eV on average (31% of their mean size), and too low in 2. On the same structures the error was 0.26 eV (30%) in HSE06-D3(BJ), 0.28 eV (33%) in rev-vdW-DF2, 0.48 eV (56%) in RPBE. Of 5 differences over 0.3 eV between those cases, r²SCAN+rVV10 had the right sign in 3, and was off by 0.45 eV (55%) on average. One reference was measured in supercritical CO₂, and one is our slope through two measured rates. No barrier of a metal precursor, or on a nitride, was checked. As a rough test of energies, one molecule's ligand exchanges in r²SCAN+rVV10 released this share of a whole cycle's measured heat, which includes the film's condensation: 72% for Al₂O₃. These checks, and any counts of repeated searches, are from calculations in our DFT code, another code. On our DFT code's structures for 81 cases, VASP's barriers and energies differed from that code's by a mean 0.016 eV in r²SCAN+rVV10 (1.4% of their mean size), by 0.009 eV or less in HSE06-D3(BJ) and RPBE (under 1%), and by 0.031 eV in rev-vdW-DF2 (3%). In the 38 quickest of 64 cases that were repeated whole, r²SCAN+rVV10's values differed by a median 0.013 eV (1%). But three of those searches ended with another path or site, and had values up to fourfold, or 1.5 eV, apart. RPBE has no dispersion term, so can put a state that dispersion binds, as it does a large adsorbed molecule, far too high. The methods' agreement is therefore also counted without it."}, {"for": ["α-cristobalite SiO₂(101) with 4.9 single silanols per nm²", "β-Si₃N₄(0001) with 6.0 NH₂ and 6.0 NH per nm²"], "about": "Plane-wave PAW DFT on slabs in VASP 6.6.1, with no zero-point terms. A learned potential proposed the structures, r²SCAN+rVV10 converged them, and any other method is a single point on those. This sort of step missed our check against measurements. Against 4 measured apparent activation energies, of silanes with silica's OH and of water with Al–CH₃, with zero-point terms added, r²SCAN+rVV10 was off by 0.27 eV on average (31% of their mean size), and too low in 2. On the same structures the error was 0.26 eV (30%) in HSE06-D3(BJ), 0.28 eV (33%) in rev-vdW-DF2, 0.48 eV (56%) in RPBE. Of 5 differences over 0.3 eV between those cases, r²SCAN+rVV10 had the right sign in 3, and was off by 0.45 eV (55%) on average. One reference was measured in supercritical CO₂, and one is our slope through two measured rates. No barrier of a metal precursor, or on a nitride, was checked. As a rough test of energies, one molecule's ligand exchanges in r²SCAN+rVV10 released this share of a whole cycle's measured heat, which includes the film's condensation: 72% for Al₂O₃. These checks, and any counts of repeated searches, are from calculations in our DFT code, another code. On our DFT code's structures for 81 cases, VASP's barriers and energies differed from that code's by a mean 0.016 eV in r²SCAN+rVV10 (1.4% of their mean size), by 0.009 eV or less in HSE06-D3(BJ) and RPBE (under 1%), and by 0.031 eV in rev-vdW-DF2 (3%). In the 38 quickest of 64 cases that were repeated whole, r²SCAN+rVV10's values differed by a median 0.013 eV (1%). But three of those searches ended with another path or site, and had values up to fourfold, or 1.5 eV, apart. RPBE has no dispersion term, so can put a state that dispersion binds, as it does a large adsorbed molecule, far too high. The methods' agreement is therefore also counted without it. A value “on a cluster” is a hybrid's on the slab, corrected to the named method on a cluster that is cut from it, and so isn't independent of that hybrid's."}], "members": [{"member": "Si(100)-(2×1), with one H on each dimer atom", "note": "Its own record lists a doubt.", "r²SCAN+rVV10": 1.39, "HSE06-D3(BJ)": 1.1, "rev-vdW-DF2": 1.26, "RPBE": 2.29, "ωB97M-V on a cluster": 1.31}, {"member": "hydroxylated α-Al₂O₃(0001), with 15.3 bridging OH per nm²", "note": "Its own record lists a doubt.", "r²SCAN+rVV10": 1.34, "HSE06-D3(BJ)": 1.3, "rev-vdW-DF2": 1.23, "RPBE": 2.33}, {"member": "α-cristobalite SiO₂(101) with 4.9 single silanols per nm²", "r²SCAN+rVV10": 0.59, "HSE06-D3(BJ)": 0.39, "rev-vdW-DF2": 0.44, "RPBE": 0.94, "ωB97M-V on a cluster": 0.5}, {"member": "β-Si₃N₄(0001) with 6.0 NH₂ and 6.0 NH per nm²", "r²SCAN+rVV10": 1.31, "HSE06-D3(BJ)": 1.42, "rev-vdW-DF2": 1.4, "RPBE": 2.79, "ωB97M-V on a cluster": 1.43}], "agreement": {"margin": 0.03, "all methods but RPBE and ωB97M-V on a cluster": {"on_each_member's_sign": {"agree": 4, "disagree": 0}, "on_each_pair's_order": {"agree": 3, "disagree": 2, "too_close_to_tell": 1}}, "all methods": {"on_each_member's_sign": {"agree": 4, "disagree": 0}, "on_each_pair's_order": {"agree": 3, "disagree": 2, "too_close_to_tell": 1}}, "HSE06-D3(BJ) against r²SCAN+rVV10": {"on_each_member's_sign": {"agree": 4, "disagree": 0}, "on_each_pair's_order": {"agree": 3, "disagree": 2, "too_close_to_tell": 1}, "mean_difference": -0.105, "mean_absolute_difference_as_percent_of_the_mean_size": 13.8, "mean_absolute_difference_in_changes_between_members_as_percent_of_their_mean_size": 56.0}, "rev-vdW-DF2 against r²SCAN+rVV10": {"on_each_member's_sign": {"agree": 4, "disagree": 0}, "on_each_pair's_order": {"agree": 3, "disagree": 1, "too_close_to_tell": 2}, "mean_difference": -0.075, "mean_absolute_difference_as_percent_of_the_mean_size": 10.4, "mean_absolute_difference_in_changes_between_members_as_percent_of_their_mean_size": 30.5}, "RPBE against r²SCAN+rVV10": {"on_each_member's_sign": {"agree": 4, "disagree": 0}, "on_each_pair's_order": {"agree": 3, "disagree": 2, "too_close_to_tell": 1}, "mean_difference": 0.93, "mean_absolute_difference_as_percent_of_the_mean_size": 80.3, "mean_absolute_difference_in_changes_between_members_as_percent_of_their_mean_size": 143.2}, "ωB97M-V on a cluster against r²SCAN+rVV10": {"on_each_member's_sign": {"agree": 3, "disagree": 0}, "on_each_pair's_order": {"agree": 2, "disagree": 1}, "mean_difference": -0.0167, "mean_absolute_difference_as_percent_of_the_mean_size": 8.8, "mean_absolute_difference_in_changes_between_members_as_percent_of_their_mean_size": 26.2}}}, {"quantity": "the saddle's energy from the gas, in eV", "methods_and_checks": [{"for": ["Si(100)-(2×1), with one H on each dimer atom"], "about": "Plane-wave PAW DFT on slabs in VASP 6.6.1, with no zero-point terms. A learned potential proposed the structures, r²SCAN+rVV10 converged them, and any other method is a single point on those. This sort of step hasn't been checked against measurements. Where 17 of our saddles' energies from the gas were set against experiments, mostly for small molecules on silicon and metals, r²SCAN+rVV10 was off by 0.38 eV on average (70% of their mean size), and too low in 16. On the same structures the error was 0.30 eV (55%) in rev-vdW-DF2, 0.28 eV (51%) in RPBE. These checks, and any counts of repeated searches, are from calculations in our DFT code, another code. On our DFT code's structures for 81 cases, VASP's barriers and energies differed from that code's by a mean 0.016 eV in r²SCAN+rVV10 (1.4% of their mean size), by 0.009 eV or less in HSE06-D3(BJ) and RPBE (under 1%), and by 0.031 eV in rev-vdW-DF2 (3%). In the 38 quickest of 64 cases that were repeated whole, r²SCAN+rVV10's values differed by a median 0.013 eV (1%). But three of those searches ended with another path or site, and had values up to fourfold, or 1.5 eV, apart. RPBE has no dispersion term, so can put a state that dispersion binds, as it does a large adsorbed molecule, far too high. The methods' agreement is therefore also counted without it. A value “on a cluster” is a hybrid's on the slab, corrected to the named method on a cluster that is cut from it, and so isn't independent of that hybrid's."}, {"for": ["hydroxylated α-Al₂O₃(0001), with 15.3 bridging OH per nm²"], "about": "Plane-wave PAW DFT on slabs in VASP 6.6.1, with no zero-point terms. A learned potential proposed the structures, r²SCAN+rVV10 converged them, and any other method is a single point on those. This sort of step missed our check against measurements. Against 4 measured apparent activation energies, of silanes with silica's OH and of water with Al–CH₃, with zero-point terms added, r²SCAN+rVV10 was off by 0.27 eV on average (31% of their mean size), and too low in 2. On the same structures the error was 0.26 eV (30%) in HSE06-D3(BJ), 0.28 eV (33%) in rev-vdW-DF2, 0.48 eV (56%) in RPBE. Of 5 differences over 0.3 eV between those cases, r²SCAN+rVV10 had the right sign in 3, and was off by 0.45 eV (55%) on average. One reference was measured in supercritical CO₂, and one is our slope through two measured rates. No barrier of a metal precursor, or on a nitride, was checked. As a rough test of energies, one molecule's ligand exchanges in r²SCAN+rVV10 released this share of a whole cycle's measured heat, which includes the film's condensation: 72% for Al₂O₃. These checks, and any counts of repeated searches, are from calculations in our DFT code, another code. On our DFT code's structures for 81 cases, VASP's barriers and energies differed from that code's by a mean 0.016 eV in r²SCAN+rVV10 (1.4% of their mean size), by 0.009 eV or less in HSE06-D3(BJ) and RPBE (under 1%), and by 0.031 eV in rev-vdW-DF2 (3%). In the 38 quickest of 64 cases that were repeated whole, r²SCAN+rVV10's values differed by a median 0.013 eV (1%). But three of those searches ended with another path or site, and had values up to fourfold, or 1.5 eV, apart. RPBE has no dispersion term, so can put a state that dispersion binds, as it does a large adsorbed molecule, far too high. The methods' agreement is therefore also counted without it."}, {"for": ["α-cristobalite SiO₂(101) with 4.9 single silanols per nm²", "β-Si₃N₄(0001) with 6.0 NH₂ and 6.0 NH per nm²"], "about": "Plane-wave PAW DFT on slabs in VASP 6.6.1, with no zero-point terms. A learned potential proposed the structures, r²SCAN+rVV10 converged them, and any other method is a single point on those. This sort of step missed our check against measurements. Against 4 measured apparent activation energies, of silanes with silica's OH and of water with Al–CH₃, with zero-point terms added, r²SCAN+rVV10 was off by 0.27 eV on average (31% of their mean size), and too low in 2. On the same structures the error was 0.26 eV (30%) in HSE06-D3(BJ), 0.28 eV (33%) in rev-vdW-DF2, 0.48 eV (56%) in RPBE. Of 5 differences over 0.3 eV between those cases, r²SCAN+rVV10 had the right sign in 3, and was off by 0.45 eV (55%) on average. One reference was measured in supercritical CO₂, and one is our slope through two measured rates. No barrier of a metal precursor, or on a nitride, was checked. As a rough test of energies, one molecule's ligand exchanges in r²SCAN+rVV10 released this share of a whole cycle's measured heat, which includes the film's condensation: 72% for Al₂O₃. These checks, and any counts of repeated searches, are from calculations in our DFT code, another code. On our DFT code's structures for 81 cases, VASP's barriers and energies differed from that code's by a mean 0.016 eV in r²SCAN+rVV10 (1.4% of their mean size), by 0.009 eV or less in HSE06-D3(BJ) and RPBE (under 1%), and by 0.031 eV in rev-vdW-DF2 (3%). In the 38 quickest of 64 cases that were repeated whole, r²SCAN+rVV10's values differed by a median 0.013 eV (1%). But three of those searches ended with another path or site, and had values up to fourfold, or 1.5 eV, apart. RPBE has no dispersion term, so can put a state that dispersion binds, as it does a large adsorbed molecule, far too high. The methods' agreement is therefore also counted without it. A value “on a cluster” is a hybrid's on the slab, corrected to the named method on a cluster that is cut from it, and so isn't independent of that hybrid's."}], "members": [{"member": "Si(100)-(2×1), with one H on each dimer atom", "note": "Its own record lists a doubt. Its saddle is very loose, or another motion's.", "r²SCAN+rVV10": 0.49, "HSE06-D3(BJ)": 0.21, "rev-vdW-DF2": 0.44, "RPBE": 2.01, "ωB97M-V on a cluster": 0.43}, {"member": "hydroxylated α-Al₂O₃(0001), with 15.3 bridging OH per nm²", "note": "Its own record lists a doubt.", "r²SCAN+rVV10": 0.22, "HSE06-D3(BJ)": 0.1, "rev-vdW-DF2": 0.28, "RPBE": 2.33}, {"member": "α-cristobalite SiO₂(101) with 4.9 single silanols per nm²", "r²SCAN+rVV10": -1.02, "HSE06-D3(BJ)": -0.95, "rev-vdW-DF2": -0.83, "RPBE": 0.94, "ωB97M-V on a cluster": -0.92}, {"member": "β-Si₃N₄(0001) with 6.0 NH₂ and 6.0 NH per nm²", "r²SCAN+rVV10": 0.39, "HSE06-D3(BJ)": 0.43, "rev-vdW-DF2": 0.59, "RPBE": 2.79, "ωB97M-V on a cluster": 0.45}], "agreement": {"margin": 0.03, "all methods but RPBE and ωB97M-V on a cluster": {"on_each_member's_sign": {"agree": 4, "disagree": 0}, "on_each_pair's_order": {"agree": 5, "disagree": 1}}, "all methods": {"on_each_member's_sign": {"agree": 3, "disagree": 1}, "on_each_pair's_order": {"agree": 4, "disagree": 2}}, "HSE06-D3(BJ) against r²SCAN+rVV10": {"on_each_member's_sign": {"agree": 4, "disagree": 0}, "on_each_pair's_order": {"agree": 5, "disagree": 1}, "mean_difference": -0.0725, "mean_absolute_difference_as_percent_of_the_mean_size": 24.1, "mean_absolute_difference_in_changes_between_members_as_percent_of_their_mean_size": 25.7}, "rev-vdW-DF2 against r²SCAN+rVV10": {"on_each_member's_sign": {"agree": 4, "disagree": 0}, "on_each_pair's_order": {"agree": 5, "disagree": 1}, "mean_difference": 0.1, "mean_absolute_difference_as_percent_of_the_mean_size": 23.6, "mean_absolute_difference_in_changes_between_members_as_percent_of_their_mean_size": 18.7}, "RPBE against r²SCAN+rVV10": {"on_each_member's_sign": {"agree": 3, "disagree": 1}, "on_each_pair's_order": {"agree": 4, "disagree": 2}, "mean_difference": 2.0, "mean_absolute_difference_as_percent_of_the_mean_size": 376.9, "mean_absolute_difference_in_changes_between_members_as_percent_of_their_mean_size": 59.4}, "ωB97M-V on a cluster against r²SCAN+rVV10": {"on_each_member's_sign": {"agree": 3, "disagree": 0}, "on_each_pair's_order": {"agree": 2, "disagree": 0, "too_close_to_tell": 1}, "mean_difference": 0.0333, "mean_absolute_difference_as_percent_of_the_mean_size": 11.6, "mean_absolute_difference_in_changes_between_members_as_percent_of_their_mean_size": 10.6}}}, {"quantity": "the adsorption energy, in eV", "methods_and_checks": [{"for": ["Si(100)-(2×1), with one H on each dimer atom"], "about": "Plane-wave PAW DFT on slabs in VASP 6.6.1, with no zero-point terms. A learned potential proposed the structures, r²SCAN+rVV10 converged them, and any other method is a single point on those. This sort of step hasn't been checked against measurements. Where 17 of our saddles' energies from the gas were set against experiments, mostly for small molecules on silicon and metals, r²SCAN+rVV10 was off by 0.38 eV on average (70% of their mean size), and too low in 16. On the same structures the error was 0.30 eV (55%) in rev-vdW-DF2, 0.28 eV (51%) in RPBE. These checks, and any counts of repeated searches, are from calculations in our DFT code, another code. On our DFT code's structures for 81 cases, VASP's barriers and energies differed from that code's by a mean 0.016 eV in r²SCAN+rVV10 (1.4% of their mean size), by 0.009 eV or less in HSE06-D3(BJ) and RPBE (under 1%), and by 0.031 eV in rev-vdW-DF2 (3%). In the 38 quickest of 64 cases that were repeated whole, r²SCAN+rVV10's values differed by a median 0.013 eV (1%). But three of those searches ended with another path or site, and had values up to fourfold, or 1.5 eV, apart. RPBE has no dispersion term, so can put a state that dispersion binds, as it does a large adsorbed molecule, far too high. The methods' agreement is therefore also counted without it. A value “on a cluster” is a hybrid's on the slab, corrected to the named method on a cluster that is cut from it, and so isn't independent of that hybrid's."}, {"for": ["hydroxylated α-Al₂O₃(0001), with 15.3 bridging OH per nm²"], "about": "Plane-wave PAW DFT on slabs in VASP 6.6.1, with no zero-point terms. A learned potential proposed the structures, r²SCAN+rVV10 converged them, and any other method is a single point on those. This sort of step missed our check against measurements. Against 4 measured apparent activation energies, of silanes with silica's OH and of water with Al–CH₃, with zero-point terms added, r²SCAN+rVV10 was off by 0.27 eV on average (31% of their mean size), and too low in 2. On the same structures the error was 0.26 eV (30%) in HSE06-D3(BJ), 0.28 eV (33%) in rev-vdW-DF2, 0.48 eV (56%) in RPBE. Of 5 differences over 0.3 eV between those cases, r²SCAN+rVV10 had the right sign in 3, and was off by 0.45 eV (55%) on average. One reference was measured in supercritical CO₂, and one is our slope through two measured rates. No barrier of a metal precursor, or on a nitride, was checked. As a rough test of energies, one molecule's ligand exchanges in r²SCAN+rVV10 released this share of a whole cycle's measured heat, which includes the film's condensation: 72% for Al₂O₃. These checks, and any counts of repeated searches, are from calculations in our DFT code, another code. On our DFT code's structures for 81 cases, VASP's barriers and energies differed from that code's by a mean 0.016 eV in r²SCAN+rVV10 (1.4% of their mean size), by 0.009 eV or less in HSE06-D3(BJ) and RPBE (under 1%), and by 0.031 eV in rev-vdW-DF2 (3%). In the 38 quickest of 64 cases that were repeated whole, r²SCAN+rVV10's values differed by a median 0.013 eV (1%). But three of those searches ended with another path or site, and had values up to fourfold, or 1.5 eV, apart. RPBE has no dispersion term, so can put a state that dispersion binds, as it does a large adsorbed molecule, far too high. The methods' agreement is therefore also counted without it."}, {"for": ["α-cristobalite SiO₂(101) with 4.9 single silanols per nm²", "β-Si₃N₄(0001) with 6.0 NH₂ and 6.0 NH per nm²"], "about": "Plane-wave PAW DFT on slabs in VASP 6.6.1, with no zero-point terms. A learned potential proposed the structures, r²SCAN+rVV10 converged them, and any other method is a single point on those. This sort of step missed our check against measurements. Against 4 measured apparent activation energies, of silanes with silica's OH and of water with Al–CH₃, with zero-point terms added, r²SCAN+rVV10 was off by 0.27 eV on average (31% of their mean size), and too low in 2. On the same structures the error was 0.26 eV (30%) in HSE06-D3(BJ), 0.28 eV (33%) in rev-vdW-DF2, 0.48 eV (56%) in RPBE. Of 5 differences over 0.3 eV between those cases, r²SCAN+rVV10 had the right sign in 3, and was off by 0.45 eV (55%) on average. One reference was measured in supercritical CO₂, and one is our slope through two measured rates. No barrier of a metal precursor, or on a nitride, was checked. As a rough test of energies, one molecule's ligand exchanges in r²SCAN+rVV10 released this share of a whole cycle's measured heat, which includes the film's condensation: 72% for Al₂O₃. These checks, and any counts of repeated searches, are from calculations in our DFT code, another code. On our DFT code's structures for 81 cases, VASP's barriers and energies differed from that code's by a mean 0.016 eV in r²SCAN+rVV10 (1.4% of their mean size), by 0.009 eV or less in HSE06-D3(BJ) and RPBE (under 1%), and by 0.031 eV in rev-vdW-DF2 (3%). In the 38 quickest of 64 cases that were repeated whole, r²SCAN+rVV10's values differed by a median 0.013 eV (1%). But three of those searches ended with another path or site, and had values up to fourfold, or 1.5 eV, apart. RPBE has no dispersion term, so can put a state that dispersion binds, as it does a large adsorbed molecule, far too high. The methods' agreement is therefore also counted without it. A value “on a cluster” is a hybrid's on the slab, corrected to the named method on a cluster that is cut from it, and so isn't independent of that hybrid's."}], "members": [{"member": "Si(100)-(2×1), with one H on each dimer atom", "note": "Its own record lists a doubt.", "r²SCAN+rVV10": -0.73, "HSE06-D3(BJ)": -0.86, "rev-vdW-DF2": -0.71, "RPBE": 0.69, "ωB97M-V on a cluster": -0.86}, {"member": "hydroxylated α-Al₂O₃(0001), with 15.3 bridging OH per nm²", "note": "Its own record lists a doubt.", "r²SCAN+rVV10": -1.12, "HSE06-D3(BJ)": -1.2, "rev-vdW-DF2": -0.96, "RPBE": 0.61}, {"member": "α-cristobalite SiO₂(101) with 4.9 single silanols per nm²", "r²SCAN+rVV10": -1.32, "HSE06-D3(BJ)": -1.33, "rev-vdW-DF2": -1.17, "RPBE": 0.1, "ωB97M-V on a cluster": -1.33}, {"member": "β-Si₃N₄(0001) with 6.0 NH₂ and 6.0 NH per nm²", "r²SCAN+rVV10": -0.93, "HSE06-D3(BJ)": -0.99, "rev-vdW-DF2": -0.81, "RPBE": 0.34, "ωB97M-V on a cluster": -0.97}], "agreement": {"margin": 0.03, "all methods but RPBE and ωB97M-V on a cluster": {"on_each_member's_sign": {"agree": 4, "disagree": 0}, "on_each_pair's_order": {"agree": 6, "disagree": 0}}, "all methods": {"on_each_member's_sign": {"agree": 0, "disagree": 4}, "on_each_pair's_order": {"agree": 5, "disagree": 1}}, "HSE06-D3(BJ) against r²SCAN+rVV10": {"on_each_member's_sign": {"agree": 4, "disagree": 0}, "on_each_pair's_order": {"agree": 6, "disagree": 0}, "mean_difference": -0.07, "mean_absolute_difference_as_percent_of_the_mean_size": 6.8, "mean_absolute_difference_in_changes_between_members_as_percent_of_their_mean_size": 19.4}, "rev-vdW-DF2 against r²SCAN+rVV10": {"on_each_member's_sign": {"agree": 4, "disagree": 0}, "on_each_pair's_order": {"agree": 6, "disagree": 0}, "mean_difference": 0.113, "mean_absolute_difference_as_percent_of_the_mean_size": 11.0, "mean_absolute_difference_in_changes_between_members_as_percent_of_their_mean_size": 23.0}, "RPBE against r²SCAN+rVV10": {"on_each_member's_sign": {"agree": 0, "disagree": 4}, "on_each_pair's_order": {"agree": 5, "disagree": 1}, "mean_difference": 1.46, "mean_absolute_difference_as_percent_of_the_mean_size": 142.4, "mean_absolute_difference_in_changes_between_members_as_percent_of_their_mean_size": 70.4}, "ωB97M-V on a cluster against r²SCAN+rVV10": {"on_each_member's_sign": {"agree": 3, "disagree": 0}, "on_each_pair's_order": {"agree": 3, "disagree": 0}, "mean_difference": -0.06, "mean_absolute_difference_as_percent_of_the_mean_size": 6.0, "mean_absolute_difference_in_changes_between_members_as_percent_of_their_mean_size": 20.3}}}, {"quantity": "the reaction energy, in eV", "methods_and_checks": [{"for": ["Si(100)-(2×1), with one H on each dimer atom"], "about": "Plane-wave PAW DFT on slabs in VASP 6.6.1, with no zero-point terms. A learned potential proposed the structures, r²SCAN+rVV10 converged them, and any other method is a single point on those. This sort of step hasn't been checked against measurements. Where 17 of our saddles' energies from the gas were set against experiments, mostly for small molecules on silicon and metals, r²SCAN+rVV10 was off by 0.38 eV on average (70% of their mean size), and too low in 16. On the same structures the error was 0.30 eV (55%) in rev-vdW-DF2, 0.28 eV (51%) in RPBE. These checks, and any counts of repeated searches, are from calculations in our DFT code, another code. On our DFT code's structures for 81 cases, VASP's barriers and energies differed from that code's by a mean 0.016 eV in r²SCAN+rVV10 (1.4% of their mean size), by 0.009 eV or less in HSE06-D3(BJ) and RPBE (under 1%), and by 0.031 eV in rev-vdW-DF2 (3%). In the 38 quickest of 64 cases that were repeated whole, r²SCAN+rVV10's values differed by a median 0.013 eV (1%). But three of those searches ended with another path or site, and had values up to fourfold, or 1.5 eV, apart. RPBE has no dispersion term, so can put a state that dispersion binds, as it does a large adsorbed molecule, far too high. The methods' agreement is therefore also counted without it. A value “on a cluster” is a hybrid's on the slab, corrected to the named method on a cluster that is cut from it, and so isn't independent of that hybrid's."}, {"for": ["hydroxylated α-Al₂O₃(0001), with 15.3 bridging OH per nm²"], "about": "Plane-wave PAW DFT on slabs in VASP 6.6.1, with no zero-point terms. A learned potential proposed the structures, r²SCAN+rVV10 converged them, and any other method is a single point on those. This sort of step missed our check against measurements. Against 4 measured apparent activation energies, of silanes with silica's OH and of water with Al–CH₃, with zero-point terms added, r²SCAN+rVV10 was off by 0.27 eV on average (31% of their mean size), and too low in 2. On the same structures the error was 0.26 eV (30%) in HSE06-D3(BJ), 0.28 eV (33%) in rev-vdW-DF2, 0.48 eV (56%) in RPBE. Of 5 differences over 0.3 eV between those cases, r²SCAN+rVV10 had the right sign in 3, and was off by 0.45 eV (55%) on average. One reference was measured in supercritical CO₂, and one is our slope through two measured rates. No barrier of a metal precursor, or on a nitride, was checked. As a rough test of energies, one molecule's ligand exchanges in r²SCAN+rVV10 released this share of a whole cycle's measured heat, which includes the film's condensation: 72% for Al₂O₃. These checks, and any counts of repeated searches, are from calculations in our DFT code, another code. On our DFT code's structures for 81 cases, VASP's barriers and energies differed from that code's by a mean 0.016 eV in r²SCAN+rVV10 (1.4% of their mean size), by 0.009 eV or less in HSE06-D3(BJ) and RPBE (under 1%), and by 0.031 eV in rev-vdW-DF2 (3%). In the 38 quickest of 64 cases that were repeated whole, r²SCAN+rVV10's values differed by a median 0.013 eV (1%). But three of those searches ended with another path or site, and had values up to fourfold, or 1.5 eV, apart. RPBE has no dispersion term, so can put a state that dispersion binds, as it does a large adsorbed molecule, far too high. The methods' agreement is therefore also counted without it."}, {"for": ["α-cristobalite SiO₂(101) with 4.9 single silanols per nm²", "β-Si₃N₄(0001) with 6.0 NH₂ and 6.0 NH per nm²"], "about": "Plane-wave PAW DFT on slabs in VASP 6.6.1, with no zero-point terms. A learned potential proposed the structures, r²SCAN+rVV10 converged them, and any other method is a single point on those. This sort of step missed our check against measurements. Against 4 measured apparent activation energies, of silanes with silica's OH and of water with Al–CH₃, with zero-point terms added, r²SCAN+rVV10 was off by 0.27 eV on average (31% of their mean size), and too low in 2. On the same structures the error was 0.26 eV (30%) in HSE06-D3(BJ), 0.28 eV (33%) in rev-vdW-DF2, 0.48 eV (56%) in RPBE. Of 5 differences over 0.3 eV between those cases, r²SCAN+rVV10 had the right sign in 3, and was off by 0.45 eV (55%) on average. One reference was measured in supercritical CO₂, and one is our slope through two measured rates. No barrier of a metal precursor, or on a nitride, was checked. As a rough test of energies, one molecule's ligand exchanges in r²SCAN+rVV10 released this share of a whole cycle's measured heat, which includes the film's condensation: 72% for Al₂O₃. These checks, and any counts of repeated searches, are from calculations in our DFT code, another code. On our DFT code's structures for 81 cases, VASP's barriers and energies differed from that code's by a mean 0.016 eV in r²SCAN+rVV10 (1.4% of their mean size), by 0.009 eV or less in HSE06-D3(BJ) and RPBE (under 1%), and by 0.031 eV in rev-vdW-DF2 (3%). In the 38 quickest of 64 cases that were repeated whole, r²SCAN+rVV10's values differed by a median 0.013 eV (1%). But three of those searches ended with another path or site, and had values up to fourfold, or 1.5 eV, apart. RPBE has no dispersion term, so can put a state that dispersion binds, as it does a large adsorbed molecule, far too high. The methods' agreement is therefore also counted without it. A value “on a cluster” is a hybrid's on the slab, corrected to the named method on a cluster that is cut from it, and so isn't independent of that hybrid's."}], "members": [{"member": "Si(100)-(2×1), with one H on each dimer atom", "note": "Its own record lists a doubt.", "r²SCAN+rVV10": 0.4, "HSE06-D3(BJ)": -0.03, "rev-vdW-DF2": 0.31, "RPBE": 1.54}, {"member": "hydroxylated α-Al₂O₃(0001), with 15.3 bridging OH per nm²", "note": "Its own record lists a doubt. In RPBE another of its products lies lower.", "r²SCAN+rVV10": -0.14, "HSE06-D3(BJ)": -0.35, "rev-vdW-DF2": -0.01, "RPBE": 1.62}, {"member": "α-cristobalite SiO₂(101) with 4.9 single silanols per nm²", "r²SCAN+rVV10": -1.2, "HSE06-D3(BJ)": -1.39, "rev-vdW-DF2": -1.08, "RPBE": -0.05}, {"member": "β-Si₃N₄(0001) with 6.0 NH₂ and 6.0 NH per nm²", "r²SCAN+rVV10": 0.12, "HSE06-D3(BJ)": -0.07, "rev-vdW-DF2": 0.24, "RPBE": 1.64, "ωB97M-V on a cluster": -0.03}], "agreement": {"margin": 0.03, "all methods but RPBE and ωB97M-V on a cluster": {"on_each_member's_sign": {"agree": 1, "disagree": 1, "too_close_to_tell": 2}, "on_each_pair's_order": {"agree": 6, "disagree": 0}}, "all methods": {"on_each_member's_sign": {"agree": 1, "disagree": 2, "too_close_to_tell": 1}, "on_each_pair's_order": {"agree": 3, "disagree": 2, "too_close_to_tell": 1}}, "HSE06-D3(BJ) against r²SCAN+rVV10": {"on_each_member's_sign": {"agree": 2, "disagree": 1, "too_close_to_tell": 1}, "on_each_pair's_order": {"agree": 6, "disagree": 0}, "mean_difference": -0.255, "mean_absolute_difference_as_percent_of_the_mean_size": 54.8, "mean_absolute_difference_in_changes_between_members_as_percent_of_their_mean_size": 14.6}, "rev-vdW-DF2 against r²SCAN+rVV10": {"on_each_member's_sign": {"agree": 3, "disagree": 0, "too_close_to_tell": 1}, "on_each_pair's_order": {"agree": 6, "disagree": 0}, "mean_difference": 0.07, "mean_absolute_difference_as_percent_of_the_mean_size": 24.7, "mean_absolute_difference_in_changes_between_members_as_percent_of_their_mean_size": 13.0}, "RPBE against r²SCAN+rVV10": {"on_each_member's_sign": {"agree": 3, "disagree": 1}, "on_each_pair's_order": {"agree": 3, "disagree": 2, "too_close_to_tell": 1}, "mean_difference": 1.39, "mean_absolute_difference_as_percent_of_the_mean_size": 299.5, "mean_absolute_difference_in_changes_between_members_as_percent_of_their_mean_size": 44.1}}}]}